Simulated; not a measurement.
{"formula": "RbTaO3", "space_group": "C2/m", "property": "point defect", "of": {"defect": "V on Ta's site", "site": ["Ta", "4i", 0.2604, 0, 0.6959]}, "method": {"name": "HSE06 supercell at one k-point, with the atoms held where r²SCAN left them after a search in PBEsol, and corrected for its size", "program": "VASP 6.6.1, with our DFT code for the band gap and the permittivities, and pydefect 0.10.1 for the correction", "known_error": "Twelve levels of V to Ni in five semiconductors, none an oxide or halide, lay 0.2 eV too near the valence band on average and up to 0.75; it binds localised holes less deeply than our study in r²SCAN, by up to 2 eV in the widest gaps."}, "notes": ["Where V has a partly filled d or f shell, its levels are less sure, since its structures and spins come from semilocal functionals, and a hybrid too can misplace such a shell.", "An electron that might trap itself beside it wasn't sought. This V has no valence electron left to give once the defect's charge is 0, so at +2 the further holes are on the host's atoms. Only the nearest neighbours are listed, so longer bonds may be left out.", "The remaining notes are on the crystal's structure and ground state.", "In a wide-gap oxide of Ti, V, Nb, Ta, Mo or W, the gap in r²SCAN is typically 0 to 15% below the measured edge of absorption, by our tests."], "caution": "Some of these results are doubtful; see the notes after them.", "values": {"host_band_gap_eV": 5.13, "stable_charges": [3, 2, 0, -1, -2], "transition_levels": [{"charges": "+3/+2", "above_valence_band_eV": 1.01, "below_conduction_band_eV": 4.12}, {"charges": "+2/0", "above_valence_band_eV": 1.04, "below_conduction_band_eV": 4.09}, {"charges": "0/-1", "above_valence_band_eV": 2.6, "below_conduction_band_eV": 2.53}, {"charges": "-1/-2", "above_valence_band_eV": 4.44, "below_conduction_band_eV": 0.69}]}, "structure": {"cell": {"a": 9.614, "b": 8.52, "c": 8.169, "beta": 95.06}, "sites": [["Rb", "4g", 0, 0.234, 0], ["Rb", "4i", 0.3382, 0, 0.2608], ["Ta", "4h", 0, 0.1894, 0.5], ["Ta", "4i", 0.2604, 0, 0.6959], ["O", "4i", 0.1227, 0, 0.448], ["O", "4i", 0.3315, 0, 0.909], ["O", "8j", 0.1135, 0.34, 0.3977], ["O", "8j", 0.1197, 0.1672, 0.7111]], "relaxed_in": "r²SCAN", "starting_structure": "a measured one from the Crystallography Open Database"}, "ground_state": {"method": "r²SCAN", "program": "our DFT code", "energy_above_hull_meV_per_atom": 0, "magnetic_order": "none"}, "notes_on_the_results": {"notes": ["Charges from +4 to −2 were calculated, in a supercell of 60 atoms whose images lie 9.6 Å apart. There, at one mean-value k-point, away from Γ, VASP relaxed 35 defect structures with PBEsol, and then, with r²SCAN, the best at each charge that the defect held. A relaxation stops, often at its first step in the second functional, once it is predicted to gain under 4 meV more in the first or 8 meV in the second, and that gain is counted. One that runs out of steps may have up to 50 meV left. The size correction (after Kumagai and Oba) uses a static permittivity of 8 to 22 by axis. Of two sites it is on the one that is lowest at a charge of 0, by 0.25 eV in PBEsol. Its other charges were started only there, and on another site its levels may differ.", "VASP then ran HSE06 on seven of the defect's structures and on the perfect cell, with the atoms held. Those are the states that were stable in r²SCAN or might become so, with any other spin that lay lowest in PBEsol but that neither of the two could hold, and the hybrid hasn't tested any other charge. The valence-band top is the perfect cell's highest level, moved by r²SCAN's step from its k-point to the true top, and the gap of 5.1 eV is HSE06's by our DFT code. These values leave out spin–orbit coupling, which narrows the ground state's gap by 0.03 eV.", "As the Fermi level rises through the gap, the defect's charge goes from +3 to +2, then 0, then −1, then −2. (+3/+2) lies 1.01 eV above the valence-band top and 4.12 eV below the conduction-band bottom. (+2/0) lies 1.04 eV above the valence-band top and 4.09 eV below the conduction-band bottom. It takes more than one electron at once (negative U), and there the charge +1 lies 0.22 eV higher. (0/−1) lies 2.60 eV above the valence-band top and 2.53 eV below the conduction-band bottom. (−1/−2) lies 4.44 eV above the valence-band top and 0.69 eV below the conduction-band bottom.", "Counting from the valence-band top, the study from r²SCAN's energies, in the same gap, has (+3/+1) at 0.91 eV; (+1/0) at 1.01 eV; (0/−1) at 3.10 eV; (−1/−2) at 4.64 eV. That study's energy at a charge of +1 isn't plain r²SCAN's, whose self-interaction tends to spread a carrier. The trapped hole's energy is taken from its orbital, as calculated in the same structure without that carrier.", "At a charge of 0, it has 5 O at 1.67 to 1.98 Å, where Ta had 5 O at 1.81 to 2.02 Å. At a charge of −1, with one unpaired electron and 88% of the atoms' spin on one V, it has 5 O at 1.67 to 1.99 Å, where Ta had 5 O at 1.81 to 2.02 Å. At a charge of −2, with two unpaired electrons and 93% of the atoms' spin on one V, it has 5 O at 1.80 to 2.05 Å, where Ta had 5 O at 1.81 to 2.02 Å. At a charge of +2, it has 6 O at 1.75 to 1.98 Å, where Ta had 5 O at 1.81 to 2.02 Å, and lies 0.3 Å off the site, and one O atom has moved 1.6 Å off its site, and two O have formed a bond of 1.47 Å. At a charge of +3, with one unpaired electron and 93% of the atoms' spin on two O, it has 6 O at 1.68 to 2.17 Å, where Ta had 5 O at 1.81 to 2.02 Å, and lies 0.5 Å off the site, and one O atom has moved 1.7 Å off its site, and two O have formed a bond of 1.35 Å.", "At a charge of +3, HSE06 leaves a force of 1.4 eV/Å, net of any in the perfect cell, on an atom, so that state might gain up to some tenths of an eV by relaxing. With self-interaction taken out, the study in r²SCAN traps a hole 1.01 eV from the valence-band top, at a charge of +1. Methods can differ by half an eV or more on such a carrier, even on one structure.", "In the study in r²SCAN, the last hole at a charge of +3 and +2 is bound hardly more deeply, if at all, than one that traps itself in the perfect crystal, which gains 0.85 eV with its self-interaction avoided. So it may belong or pass to the host, and those charges may not be stable. In the study in r²SCAN, the last electron at a charge of −2 is bound hardly more deeply, if at all, than one that traps itself in the perfect crystal, which gains 0.36 eV with its self-interaction avoided. So it may belong or pass to the host, and that charge may not be stable. In such a compound of Ta, HSE06's gap may be too wide as well as too narrow, and the levels' depths err with it."]}, "run_times": {"this_property": ["Our DFT code, r²SCAN single point (20 atoms, 32 k-points): 14 s on 4 vCPUs (Intel Xeon 6975P-C).", "Our DFT code, HSE06 single point with band energies (20 atoms, 18 k-points, bands at 4 k-points): 80 s on 16 vCPUs (AMD EPYC).", "Our DFT code, r²SCAN single point with band energies (20 atoms, 75 k-points, bands at 4 k-points): 17 s on 4 vCPUs (Intel Xeon Platinum 8488C).", "Our DFT code, r²SCAN DFPT Γ-point phonons, permittivity and Born charges with their ground state (20 atoms, 32 k-points, further k-points of its own for the field's response): 31 s on 16 vCPUs (AMD EPYC).", "pydefect, finite-size charge corrections, 49 runs: 2 to 4 s each on 4 vCPUs (AMD EPYC), summing to 2.0 min.", "Its runs, timed or not, include those on the perfect crystal, and the semilocal search for the defect's structures."]}}